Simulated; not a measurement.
{"formula": "Cd2TeSe", "space_group": "P-4m2", "property": "point defect", "of": {"defect": "Li on Cd's site"}, "method": {"name": "r²SCAN+rVV10 supercell at one k-point, searched from several starting structures in PBEsol, corrected for its size, and set against HSE06's band edges", "program": "VASP 6.6.1, with our DFT code for the band edges and the permittivity, and pydefect 0.10.1 for the correction", "known_error": "Twenty-four acceptors' levels were 0.26 eV from measured ones on average, and mostly too deep; formation energies were 0.5 eV off for Schottky and Frenkel pairs, nearly all in halides, and a like calculation of neutral oxygen vacancies was 0.8 eV off."}, "notes": ["Charges from +1 to −1 were calculated, in a supercell of 48 atoms whose images lie 11.8 Å apart. There, at one mean-value k-point, away from Γ, VASP relaxed ten defect structures with PBEsol, and then, with r²SCAN+rVV10, the best at each charge that the defect held. A relaxation stops, often at its first step in the second functional, once it is predicted to gain under 4 meV more in the first or 8 meV in the second, and that gain is counted. One that runs out of steps may have up to 50 meV left. The size correction (after Kumagai and Oba) uses a static permittivity of 10.3 to 10.4 by axis.", "Only the nearest neighbours are listed, so longer bonds may be left out.", "The remaining notes are on the crystal's structure and ground state.", "Without spin–orbit coupling, a narrow gap in r²SCAN+rVV10 of a compound of Sb, Te, Hg or Tl can be too wide as well as too narrow.", "With spin–orbit coupling a gap in r²SCAN+rVV10 is usually too narrow, so it needn't be nearer the real one than the gap without."], "structure": {"cell": {"a": 4.47, "c": 6.284}, "sites": [["Cd", "2g", 0, 0.5, 0.2679], ["Te", "1a", 0, 0, 0], ["Se", "1c", 0.5, 0.5, 0.5]], "relaxed_in": "r²SCAN+rVV10", "starting_structure": "a calculated one from the Materials Project"}, "values": {"host_band_gap_eV": 1.35, "stable_charges": [0, -1], "transition_levels": [{"charges": "0/-1", "above_valence_band_eV": 0.06, "below_conduction_band_eV": 1.29, "kind": "shallow acceptor"}], "formation_energy_with_fermi_level_at_valence_band_top_eV": {"+1": 1.75, "0": 1.08, "-1": 1.14}, "formation_energy_with_fermi_level_in_mid_gap_eV": 0.46, "growth_for_these_energies": {"favours_the_defect": "most", "chemical_potentials_from_elements_at_0_K_eV": {"Li": -1.92, "Cd": -1.03}, "in_equilibrium_with": ["the phases into which the crystal would decompose, in its place", "elemental Te", "solid CdSe from the Materials Project", "solid CdTe from the Materials Project", "solid Li₂Se from the Materials Project"]}}, "ground_state": {"method": "r²SCAN+rVV10", "program": "our DFT code", "energy_above_hull_meV_per_atom": 15, "magnetic_order": "none"}, "notes_on_the_results": {"notes": ["Aligned by the mean electrostatic potential, HSE06's valence-band top lies 0.23 eV below r²SCAN+rVV10's, and its conduction-band bottom 0.22 eV above r²SCAN+rVV10's, whose gap is 0.90 eV with the supercell's settings. These values leave out spin–orbit coupling, which narrows the ground state's gap by 0.22 eV. Unless it is said below, a deep level stays put while those edges move, so its depth changes by that edge's shift.", "The level (0/−1) is shallow: no deeper state of its hole was found by a search that began in PBEsol, and a hydrogen-like model with a calculated band mass of 0.47 free-electron masses binds it by roughly 0.06 eV. No positive state was found to be stable in the gap (though the crossing (+1/−1) lies only 0.31 eV inside the valence band).", "At a charge of −1, it has 2 Se at 2.56 Å and 2 Te at 2.73 Å, where Cd had 2 Se at 2.67 Å and 2 Te at 2.80 Å.", "At a charge of +1 it or the atoms near it can rearrange, but the best such structure that was found misses being stable by 0.67 eV where it comes nearest: it has 2 Se at 2.49 to 2.53 Å and 2 Te at 2.59 Å, where Cd had 2 Se at 2.67 Å and 2 Te at 2.80 Å, and lies 0.4 Å off the site, and 2 Se atoms have moved 1.1 Å off their sites, and two Se have formed a bond of 2.42 Å.", "These energies put the crystal 15 meV per atom above its competing phases of other formulas, which is within the functional's error, so it is taken as level with them, which narrows the chemical potentials' range or fixes them.", "With the Fermi level less than 0.22 eV below the conduction-band bottom its energy is below zero, so it would form until it had pushed the Fermi level back."]}, "run_times": {"this_property": ["Our DFT code, r²SCAN single point, 2 runs (4 atoms): 7 s (72 k-points) and 9 s (294 k-points) on 4 vCPUs (AMD EPYC).", "Our DFT code, r²SCAN single point with band energies, 3 runs (4 atoms, 245 k-points): from 7 s (bands at 3 k-points) to 16 s (bands at 100 k-points) on 4 vCPUs (AMD EPYC), summing to 33 s.", "Our DFT code, HSE06 single point (4 atoms, 108 k-points): 19 s on 16 vCPUs (AMD EPYC).", "Our DFT code, r²SCAN DFPT Γ-point phonons, permittivity and Born charges with their ground state (4 atoms, 245 k-points, 1,296-point k-mesh for the density and further k-points of its own for the field's response): 25 s on 16 vCPUs (AMD EPYC).", "pydefect, finite-size charge corrections, 9 runs: 1 to 3 s each on 4 vCPUs (AMD EPYC), summing to 17 s.", "Its runs, timed or not, include those on the perfect crystal, and any on an element, but not those behind its hull of competing phases."]}}